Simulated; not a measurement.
{"formula": "OsBr2F2", "space_group": "Cmmm", "property": "altermagnetism and spin splitting", "method": {"name": "r²SCAN+rVV10", "program": "dft", "known_error": "Its classing of a given order agreed with a second analysis for all 137 antiferromagnets in our tests, so it is as sure as the calculated order and structure."}, "notes": ["In the calculated order, spins are opposed in all of the Os–Os pairs at 3.71 Å and in none at 5.14 Å. The real crystal's pattern can be another.", "The values leave out spin–orbit coupling.", "The remaining notes are on the crystal's structure and ground state.", "Without a U, the gap in r²SCAN+rVV10 of a compound with moments on an open d shell can be several times too narrow.", "The magnetic orders were compared without spin–orbit coupling, which is strong on Os, and can change which is lowest.", "r²SCAN+rVV10 can choose the wrong magnetic order, or give one to a crystal that really has none."], "caution": "The crystal's structure or ground state is in some doubt; see the notes after the results.", "structure": {"cell": {"a": 7.464, "b": 7.078, "c": 3.713}, "sites": [["Os", "2a", 0, 0, 0], ["Br", "4j", 0, 0.2361, 0.5], ["F", "4g", 0.2537, 0, 0]], "relaxed_in": "r²SCAN+rVV10", "starting_structure": "a calculated one, made by putting other elements into a structure from the Materials Project or the Crystallography Open Database and relaxing it with the learned potential PET-OMat"}, "values": {"is_altermagnet": false, "largest_spin_moment_within_a_sphere_μB": 0.91}, "ground_state": {"method": "r²SCAN+rVV10", "program": "dft", "energy_above_hull_meV_per_atom": 0, "magnetic_order": "antiferromagnetic"}, "notes_on_the_results": {"notes": ["It isn't an altermagnet, since a translation takes one spin's atoms to the other's, which makes the two spins' bands the same at every k-point. None of the orders that were searched is one.", "The remaining notes are on the crystal's structure and ground state.", "By the formula's charges, its Os has four 5d electrons, and in an octahedron spin–orbit coupling usually leaves such an ion with no moment (J = 0). So the real crystal may well have no moments on Os, and no order of them. In our tests K₂OsBr₆ and Ba₂YIrO₆ kept their moments even with the coupling, though both are really non-magnetic (Warzanowski et al., doi:10.1103/PhysRevB.108.125120, 2023; and Hammerath et al., arXiv:1707.06027, 2017)."]}}